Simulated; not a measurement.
{"formula": "Cu14AuGa", "space_group": "Amm2", "property": "plasma frequency and Fermi velocity", "method": {"name": "r²SCAN", "program": "The DFT code and BoltzTraP2 26.3.1", "known_error": "In our tests on 28 metals, its plasma frequencies missed the measured ones by 13% in the median and were mostly too high, most of all in the magnets Fe and FeSn, at 1.7 and 2.6 times the measured."}, "notes": ["BoltzTraP2 interpolated the bands from 3300 irreducible k-points. The sums over the Fermi surface are at 300 K, without spin–orbit coupling. The plasma frequency is Drude's, unscreened. All electrons are taken to have one mean free path λ, which isn't calculated. Correlations that make electrons heavier are left out."], "structure": {"cell": {"a": 8.414, "b": 5.156, "c": 8.907}, "sites": [["Cu", "2a", 0, 0, 0], ["Cu", "2a", 0, 0, 0.4989], ["Cu", "4c", 0.2408, 0, 0.6638], ["Cu", "4c", 0.2468, 0, 0.1652], ["Cu", "4d", 0, 0.2481, 0.2487], ["Cu", "4e", 0.5, 0.2497, 0.5829], ["Cu", "8f", 0.2408, 0.247, 0.4179], ["Au", "2b", 0.5, 0, 0.8332], ["Ga", "2b", 0.5, 0, 0.3329]], "relaxed_in": "r²SCAN", "starting_structure": "a calculated one from the Alexandria database"}, "values": {"plasma_frequency_eV": 6.69, "rms_fermi_velocity_1e5_m_per_s": 8.42, "resistivity_times_mean_free_path_1e-16_ohm_m2": 9.85, "lowest_plasma_frequency_eV": 6.54, "highest_plasma_frequency_eV": 6.9, "resistivity_times_mean_free_path_along_best_axis_1e-16_ohm_m2": 9.48, "resistivity_times_mean_free_path_along_worst_axis_1e-16_ohm_m2": 10.1}, "ground_state": {"method": "r²SCAN", "program": "dft", "energy_above_hull_meV_per_atom": 25, "magnetic_order": "none"}, "notes_on_the_results": {"notes": ["The plasma frequency is 6.90 eV along b, 6.61 along c and 6.54 along a, with a root mean square of 6.69. On their own k-mesh, these sums have 0.29 states per eV and atom at the Fermi level.", "The resistivity times λ is 9.48 × 10⁻¹⁶ Ω m² along b, 10.0 along c and 10.1 along a, with a harmonic mean of 9.85."]}, "run_times": {"this_property": ["r²SCAN single point with band energies, 17 runs (16 atoms, 256 k-points): from 23 s (bands at 78 k-points) to 1.9 min (bands at 471 k-points) on 16 vCPUs, summing to 17 min.", "BoltzTraP2, band interpolation and Boltzmann transport, 4 runs (16 atoms): from 6 s (8 bands, 78 irreducible k-points) to 23 s (8 bands, 1,265 irreducible k-points) on 4 vCPUs (AMD EPYC), summing to 50 s.", "BoltzTraP2, band interpolation and Boltzmann transport (16 atoms, 8 bands, 3,300 irreducible k-points): 47 s on 32 vCPUs (Intel Xeon).", "Together these used 4.9 vCPU-hours."]}}